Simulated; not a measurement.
{"formula": "K2PdS2", "space_group": "Immm", "property": "Bader charges", "method": {"name": "r²SCAN, with Bader's analysis of the density", "program": "our DFT code", "known_error": "In our tests on over 100 crystals, our DFT code's and VASP's mean charges of an element differed by 0.01 e in the median, and by about 0.3 e at most, in perchlorates, where our DFT code's match a calculation with all the electrons."}, "notes": ["A Bader charge is not an oxidation state: in a salt it's usually smaller, and in an alloy it also counts how the atoms share the space.", "Our own script averages the atoms' charges, and gives any maximum of the density on a bond between two like atoms of a non-metal or metalloid to those atoms.", "The remaining notes are on the crystal's structure and ground state.", "The gap in r²SCAN is typically 20 to 30% too narrow, by our tests."], "caution": "The crystal's structure or ground state is in some doubt; see the notes after the results.", "structure": {"cell": {"a": 3.614, "b": 7.143, "c": 9.363}, "sites": [["K", "4i", 0, 0, 0.3085], ["Pd", "2b", 0, 0.5, 0.5], ["S", "4g", 0, 0.2172, 0]], "relaxed_in": "r²SCAN", "starting_structure": "a calculated one from the Materials Project"}, "values": {"mean_charges_e": {"K": 0.8, "Pd": 0.21, "S": -0.91}, "mean_basin_volumes_Å3": {"K": 20.6, "Pd": 21.4, "S": 29.1}}, "ground_state": {"method": "r²SCAN", "program": "our DFT code", "energy_above_hull_meV_per_atom": 0, "magnetic_order": "none"}, "notes_on_the_results": {"notes": ["The remaining notes are on the crystal's structure and ground state.", "Learned potentials relaxed some other structures of this formula and put them higher, and DFT didn't calculate them, so one may still be lower."]}, "run_times": {"this_property": ["Our DFT code, r²SCAN single point with Bader charges (5 atoms, 320 k-points): 6 s on 4 vCPUs (AMD EPYC)."]}}